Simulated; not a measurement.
{"formula": "K4CrBr6", "space_group": "C2/c", "property": "magnetic ground state among collinear orders", "method": {"name": "r²SCAN+U+rVV10 (U = 1 eV on Cr)", "program": "dft", "known_error": "On oxides and halides with a U in our tests, it told rightly whether a magnet has a net moment or is an antiferromagnet in 158 of 184, missed measured ordered moments by 0.3 μB on average, and gave an order to 10 of 11 that really have none. Its competing phases and elements may have used any of our builds. Put on one zero, their energies agreed within 0.13 meV per atom in nine of ten, but about one magnetic run in fifty ended in another state."}, "notes": ["The moments are spins alone, and a site's is that within a sphere whose radius is about 0.4 of its atom's shortest bond.", "In our tests on five chlorides and bromides, the gap in r²SCAN with a U was up to 1.5 eV too narrow.", "With a U, an order of the d orbitals can distort a crystal far more than it really does."], "caution": "Some of these results are doubtful; see the notes after them.", "values": {"magnetic_order": "ferromagnetic", "kind_of_order_is_decided_in_this_method": false, "net_moment_μB_per_formula_unit": 4.0, "magnetisation_T": 0.13, "site_moments_μB": {"Cr": 3.6}, "list_of_orders": [{"order": "parallel spins", "energy_meV_per_magnetic_atom": 0}, {"order": "spins opposed in all of the Cr–Cr pairs at 7.62 Å and all at 7.68 Å", "energy_meV_per_magnetic_atom": 0.0}, {"order": "spins opposed in none of the Cr–Cr pairs at 7.62 Å and half at 7.68 Å", "energy_meV_per_magnetic_atom": 0.1}, {"order": "spins opposed in all of the Cr–Cr pairs at 7.62 Å and half at 7.68 Å", "energy_meV_per_magnetic_atom": 0.1}]}, "structure": {"cell": {"a": 12.34, "b": 12.347, "c": 9.127, "beta": 90.81}, "sites": [["K", "4e", 0, 0.2259, 0.25], ["K", "4e", 0, 0.6323, 0.25], ["K", "8f", 0.2013, 0.0647, 0.6288], ["Cr", "4c", 0.25, 0.25, 0], ["Br", "8f", 0.0792, 0.1335, 0.9372], ["Br", "8f", 0.1252, 0.4104, 0.0679], ["Br", "8f", 0.246, 0.1755, 0.3055]], "relaxed_in": "r²SCAN+U+rVV10 (U = 1 eV on Cr)", "starting_structure": "a guess, made by putting other elements into another crystal's structure, and relaxing or resizing it with learned potentials"}, "ground_state": {"method": "r²SCAN+U+rVV10", "program": "dft", "energy_above_hull_meV_per_atom": 3}, "notes_on_the_results": {"notes": ["By their coarse meshes of k-points, the list's energies can be several meV off.", "The crystal's relaxation began in space group R-3c with 22 atoms in the primitive cell, and didn't keep that symmetry.", "The magnetic order is undecided, since the lowest states are too close to rank with confidence. One of them has opposed spins and no net moment, and the values are for another. The spins lie 7.6 Å or more apart and hardly couple, so they would be paramagnetic at all but the lowest temperatures.", "This is the lowest state found from seven collinear starts. The list's distances and energies, per Cr, are from rougher runs with fewer k-points, on the structure relaxed from parallel spins. With the full k-points, and relaxed only where that promised a gain, the best other state lies within 0.1 meV per Cr of it. The gap depends on the order: in r²SCAN+U+rVV10 and on the same k-points, another state, with opposed spins and no net moment, has a gap that is 0.05 eV wider. In the rougher runs, an opposed order at +0.6 meV per Cr has a gap in r²SCAN+U+rVV10 that is 0.17 eV wider than parallel spins'. The list leaves out further states, from +0.2 up.", "The electrons with a U may settle in several states, and this is the lowest that a search found in this cell. The orbitals with a U have less symmetry than the starting structure, and the atoms were free to follow. A run that starts from free atoms' orbitals, with high parallel spins, ends instead in a metal. That lies 16 meV per atom above the lowest state that a search of the orbitals finds, with both on a starting guess that a learned potential had relaxed and DFT hadn't."]}}